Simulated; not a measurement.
{"formula": "EuPO4", "space_group": "P2_1/c", "property": "the elastic constants, and the bulk, shear and Young's moduli", "method": {"name": "small strains, starting from the crystal as relaxed in PBE", "program": "our DFT code", "run_in": "PBE", "as_run": ["Our DFT code strained the relaxed crystal, in PBE."], "in_general": "The cell is strained slightly along each independent direction, its atoms are relaxed, and the elastic constants are read from the stresses, in the ground state's own method and magnetic order. The moduli are Hill's means for a dense polycrystal at 0 K. They say how a perfect crystal gives at first, and nothing of when it yields or breaks. Our DFT code, VASP or ABINIT gives the forces and stresses, and our own scripts fit the constants to them. Outside our DFT code they also relax the atoms, and they correct VASP's stress for its cutoff.", "caveats": ["The ground state's runs didn't search the filling of the open d or f shell, so a state of lower energy, perhaps with a gap, may have been missed."]}, "notes": ["Our DFT code strained the relaxed crystal, in PBE."], "structure": {"cell": {"a": 6.436, "b": 7.008, "c": 8.145, "beta": 125.87}, "sites": [["Eu", "4e", 0.1872, 0.1579, 0.2849], ["P", "4e", 0.3067, 0.6619, 0.1956], ["O", "4e", 0.1168, 0.6666, 0.6163], ["O", "4e", 0.1861, 0.5049, 0.2498], ["O", "4e", 0.339, 0.6012, 0.0283], ["O", "4e", 0.4145, 0.2113, 0.1251]], "relaxed_in": "PBE", "starting_structure": "a measured one from the Crystallography Open Database"}, "values": {"bulk_modulus_in_GPa": 93, "shear_modulus_in_GPa": 47, "Young's_modulus_in_GPa": 121}, "notes_on_the_results": {"notes": ["Elastic constants in GPa (atoms relaxed under strains of about 2%, x along a and y in the plane of a and b): C₁₁ = 199, C₁₂ = 53.7, C₁₃ = 62.3, C₂₂ = 167, C₂₃ = 59.2, C₃₃ = 135, C₄₄ = 45.0, C₅₅ = 45.6, C₆₆ = 43.7, C₁₅ = 1.4, C₂₅ = −12.8, C₃₅ = −10.3, C₄₆ = −8.9.", "A polycrystal, by Hill's mean: bulk modulus 92.9 GPa, shear modulus 47.2 GPa, Young's modulus 121 GPa, Poisson's ratio 0.28."]}, "run_times": {"this_calculation": ["Our DFT code, PBE relaxation in a fixed cell for the elastic constants, 9 runs (24 atoms, 448 k-points, spin-polarised): from 3.0 min (5 steps) to 23 min (8 steps) on 16 vCPUs, summing to 87 min."]}}